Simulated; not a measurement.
{"material": "P-6m2 LiPd(10-11) on Pbcn Mo₂C(101)", "family": "joints between two conductors", "design": {"substrate": "Mo2C", "film": "LiPd", "fit": 1}, "method": "One abrupt interface between two stoichiometric slabs in vacuum, at 0 K, with the film strained to the substrate. Indices are on the axes of each space group's standard setting. Each crystal was relaxed beforehand in r²SCAN+rVV10 in VASP. The learned potential PET-MAD ranked its faces and endings, and with D3 chose the arrangement, and but for magnetic metals and some other magnets set the film's thinning and inner displacements and each slab's far face, which DFT holds as they are. r²SCAN+rVV10 in our DFT code (PAW, 480 eV, dipole correction) relaxed up to 6 Å on each side of the interface, and the same atoms of each slab alone, for up to three pairs of endings. The values are those of the pair with the highest work of separation less the cost of its two cuts, which is the potential's less what the bare slabs gain in DFT.", "check_against_measurements": {"summary": "The works were compared with published values for 30 pairs. The 6 pairs of solid elements, whose values rest on estimated surface energies, were 0.27 J/m² off (root mean square), but the 24 of a metal on a carbide, nitride or boride, mostly measured as liquid drops and then raised by 28% (the median by which the solid metals' calculated surface energies exceed their liquids' measured surface tensions), were 1.3 J/m² too high on average, and their differences hardly beat predicting none (1.15 against 1.26 J/m²). The work functions of 41 faces, nearly all of elements, were 0.31 eV off, and 0.11 eV too low on average. Works between other compounds, and the distance, are unchecked. About a fifth of the library was added after this comparison: most of its magnets, ordered alloys and semimetals, every crystal of over 24 atoms, and those with Pr, Nd or a noble gas.", "properties": {"work of separation": {"bar": "missed, with an error in a change of 1.18 J/m², against a bar of 0.45 and 1.44 for predicting no change", "least_change_taken_as_resolved": "1.45 J/m²"}, "contact potential": {"bar": "missed, with an error in a change of 0.41 eV, against a bar of 0.30 and 0.82 for predicting no change", "least_change_taken_as_resolved": "0.45 eV"}}}, "warnings": ["Nothing tests how far the two crystals would react in time, or whether this interface could be grown. Other faces, endings or oxygen contents can give very different values."], "caution": "Some of these results are doubtful; see the notes after them.", "substrate": {"formula": "Mo2C", "space_group": "Pbcn", "lattice_lengths_A": [4.721, 6.046, 5.207], "face": "(101)", "cells_in_the_ending": 1, "outer_planes_before_relaxing": "Mo, Mo₂C₂ at 1.3 Å, Mo₂ at 1.7 Å, Mo₂C₂ at 3.1 Å (the cut goes through a plane of Mo₂C₂, and leaves it partly filled, with Mo)", "on_the_relaxed_bare_face": "each element's outermost atom lies at a depth of 0.0 Å for Mo and 0.7 Å for C", "bare_work_function_eV": 4.04}, "film": {"formula": "LiPd", "space_group": "P-6m2", "lattice_lengths_A": [2.76, 2.76, 4.127], "face": "(10-11)", "cells_in_the_ending": 1, "outer_planes_before_relaxing": "Li, Pd at 0.3 Å, Li at 2.1 Å, Pd at 2.4 Å", "on_the_relaxed_bare_face": "each element's outermost atom lies at a depth of 0.0 Å for Li and 0.6 Å for Pd", "note": "The lattice lengths are the unstrained crystal's, and the bare levels the strained film's.", "bare_work_function_eV": 3.71}, "fit": "7 cells of LiPd(10-11) on 2 of Mo₂C(101), with [1-10-1] along [010], in 85.0 Å² and 168 atoms; the film is strained by −3.6% and −4.3% in the plane and +4.0% along its normal", "values": {"work_of_separation_J_per_m2": 2.96, "shortest_distance_across_A": 2.1, "contact_potential_eV": -0.34}, "standard_errors": {"work_of_separation_J_per_m2": 0.1, "contact_potential_eV": 0.21, "shortest_distance_across_A": 0.05}, "definitions": {"work_of_separation_J_per_m2": "The energy to part the interface into two relaxed slabs, with the film still strained.", "shortest_distance_across_A": "The shortest distance between an atom of the substrate and one of the film.", "contact_potential_eV": "The film's work function less the substrate's, on the bare faces that join.", "standard_errors": "Rough allowances for tied endings, a field in a slab, charge in r²SCAN's bands or a semimetal's gap on the k-mesh. They aren't statistical, and leave out the method's own error."}, "search": ["the learned potential PET-MAD, with D3's dispersion, relaxed 96 placings of 3 pairs of endings, and has a work of separation of 3.16 J/m² for this one", "Mo₂C ends, before relaxing and in one cell of its face, in Mo, Mo₂C₂ at 1.3 Å, Mo₂ at 1.7 Å, Mo₂C₂ at 3.1 Å (the cut goes through a plane of Mo₂C₂, and leaves it partly filled, with Mo)", "LiPd ends, before relaxing and in one cell of its face, in Li, Pd at 0.3 Å, Li at 2.1 Å, Pd at 2.4 Å"], "other_endings": ["in the same DFT with Mo₂C ending in MoC₂, Mo₂ at 0.5 Å, Mo₂C₂ at 1.9 Å, Mo₂ at 2.3 Å (the cut goes through a plane of Mo₂C₂, and leaves it partly filled, with MoC₂), which ranks 0.07 J/m² behind: contact potential −0.75 eV and work of separation 2.89 J/m², with a bare work function of 4.46 eV for Mo₂C and Li–C nearest across (its joined cell's furthest atom, of Li, moved 1.67 Å; less sure, for a rearranged joined cell and the start of a reaction or of mixing)", "in the same DFT with Mo₂C ending in Mo₂C₂, Mo₂ at 0.6 Å, Mo₂C₂ at 1.9 Å, Mo₂ at 2.3 Å, which ranks 0.09 J/m² behind: contact potential −0.63 eV and work of separation 2.77 J/m², with a bare work function of 4.34 eV for Mo₂C and Li–C nearest across (its joined cell's furthest atom, of Li, moved 1.48 Å; less sure, for a rearranged joined cell)", "another pair of endings ties with the first, in this ranking or in the potential's alone, so its values could have come first"], "bonding": "shortest distance across 2.10 Å (Li–C, the film's atom first); contacts within 1.17 times their covalent radii and 0.7 Å of both atoms' shortest: Li–C 4.7 per nm² at 2.10–2.19 Å, Pd–Mo 16.5 per nm² at 2.40–3.20 Å, Li–Mo 10.6 per nm² at 2.71–3.05 Å", "structure": {"cell_A": [[6.046, 0.0, 0.0], [0.0, 14.057, 0.0], [0.0, 0.0, 38.4]], "symbols": "Mo C C Mo Mo Mo Mo C C Mo Mo Mo Mo C C Mo Mo Mo Mo C C Mo Mo Mo Mo C C Mo Mo Mo Mo C C Mo Mo Mo Mo C C Mo Mo Mo Mo C C Mo Mo Mo Mo C C Mo Mo Mo Mo C C Mo Mo Mo Mo C C Mo Mo Mo Mo C C Mo Mo Mo Mo C C Mo Mo Mo Mo C C Mo Mo Mo Pd Li Pd Li Pd Li Pd Li Pd Li Pd Li Pd Li Pd Li Pd Li Pd Li Pd Li Pd Li Pd Li Pd Li Pd Li Pd Li Pd Li Pd Li Pd Li Pd Li Pd Li Pd Li Pd Li Pd Li Pd Li Pd Li Pd Li Pd Li Pd Li Pd Li Pd Li Pd Li Pd Li Pd Li Pd Li Pd Li Pd Li Pd Li Pd Li Pd Li Pd Li Pd Li", "substrate_atoms": 84, "positions_from_the_learned_potential_A": [[5.32, 2.9, 7.32], [3.9, 1.47, 7.15], [5.36, 4.93, 7.36], [5.28, 13.99, 7.69], [2.48, 0.19, 7.83], [3.72, 4.95, 8.76], [0.75, 4.89, 8.89], [2.25, 3.49, 8.96], [0.76, 6.98, 9.05], [0.73, 2.06, 9.27], [3.74, 2.06, 9.27], [2.27, 6.82, 10.5], [5.28, 6.84, 10.53], [3.78, 5.37, 10.78], [5.29, 1.88, 10.77], [5.34, 3.96, 11.04], [2.29, 3.91, 11.11], [3.76, 1.74, 12.23], [0.74, 1.71, 12.27], [2.28, 0.28, 12.53], [0.74, 3.79, 12.53], [0.74, 5.87, 12.79], [3.76, 5.84, 12.83], [2.28, 3.66, 13.96], [5.32, 3.64, 14.01], [3.77, 2.19, 14.22], [5.29, 5.73, 14.27], [5.33, 0.76, 14.55], [2.28, 0.74, 14.58], [3.77, 5.6, 15.75], [0.7, 5.57, 15.77], [2.25, 4.13, 15.98], [0.79, 0.62, 16.06], [0.69, 2.7, 16.32], [3.78, 2.68, 16.21], [2.4, 0.42, 17.44], [5.19, 0.46, 17.32], [3.79, 5.95, 17.9], [5.28, 2.5, 17.8], [5.36, 4.58, 18.0], [2.3, 4.53, 17.96], [3.49, 2.42, 18.78], [5.32, 9.93, 7.32], [3.9, 8.5, 7.15], [5.36, 11.96, 7.36], [5.28, 6.96, 7.69], [2.48, 7.22, 7.83], [3.72, 11.98, 8.76], [0.75, 11.92, 8.89], [2.25, 10.52, 8.96], [0.76, 14.01, 9.05], [0.73, 9.09, 9.27], [3.74, 9.09, 9.27], [2.27, 13.85, 10.5], [5.28, 13.87, 10.53], [3.78, 12.39, 10.78], [5.29, 8.91, 10.77], [5.34, 10.99, 11.04], [2.29, 10.94, 11.11], [3.76, 8.77, 12.23], [0.74, 8.74, 12.27], [2.28, 7.31, 12.53], [0.74, 10.82, 12.53], [0.74, 12.9, 12.79], [3.76, 12.87, 12.83], [2.27, 10.69, 13.99], [5.32, 10.66, 14.02], [3.76, 9.22, 14.24], [5.29, 12.74, 14.27], [5.33, 7.8, 14.58], [2.28, 7.77, 14.61], [3.78, 12.62, 15.76], [0.69, 12.59, 15.78], [2.24, 11.18, 16.04], [0.79, 7.65, 16.11], [0.7, 9.73, 16.39], [3.8, 9.75, 16.25], [2.32, 7.39, 17.56], [5.18, 7.46, 17.41], [3.82, 13.02, 17.95], [5.27, 9.52, 17.85], [5.32, 11.6, 18.01], [2.27, 11.65, 18.03], [3.44, 9.45, 18.76], [4.58, 1.01, 31.2], [2.76, 2.62, 31.25], [4.52, 2.82, 29.17], [2.7, 4.41, 28.95], [2.78, 2.58, 27.05], [5.26, 2.18, 26.79], [2.75, 4.38, 24.95], [3.5, 1.95, 24.62], [5.39, 2.12, 22.93], [3.61, 3.86, 22.64], [3.64, 1.88, 21.1], [0.56, 2.1, 19.37], [5.44, 9.04, 31.2], [3.62, 10.65, 31.25], [5.38, 10.85, 29.17], [3.57, 12.44, 28.95], [3.64, 10.61, 27.05], [0.07, 10.21, 26.79], [3.6, 12.38, 24.95], [4.38, 10.0, 24.62], [0.23, 10.14, 22.85], [4.58, 11.88, 22.62], [4.58, 10.04, 20.89], [0.72, 9.41, 19.38], [2.85, 13.06, 31.2], [1.03, 0.61, 31.25], [2.79, 0.81, 29.17], [0.98, 2.4, 28.95], [1.05, 0.57, 27.05], [3.53, 0.17, 26.79], [1.05, 2.34, 24.98], [1.76, 14.02, 24.6], [3.63, 0.02, 22.82], [1.68, 1.75, 22.43], [1.88, 0.03, 20.06], [4.52, 13.75, 19.92], [3.71, 7.04, 31.2], [1.9, 8.64, 31.25], [3.66, 8.84, 29.17], [1.84, 10.43, 28.95], [1.92, 8.6, 27.05], [4.39, 8.21, 26.79], [1.91, 10.38, 24.94], [2.63, 7.99, 24.58], [4.44, 8.14, 22.79], [2.59, 9.86, 22.39], [2.6, 7.94, 20.64], [5.12, 7.7, 20.33], [1.12, 11.05, 31.2], [5.35, 12.66, 31.25], [1.07, 12.86, 29.17], [5.3, 0.39, 28.95], [5.37, 12.62, 27.05], [1.8, 12.22, 26.79], [5.36, 0.31, 24.92], [0.08, 12.01, 24.68], [1.8, 12.23, 22.8], [0.07, 13.91, 22.07], [0.4, 11.85, 20.39], [2.91, 11.84, 20.63], [1.99, 5.03, 31.2], [0.17, 6.63, 31.25], [1.93, 6.83, 29.17], [0.11, 8.42, 28.95], [0.19, 6.59, 27.05], [2.67, 6.2, 26.79], [0.16, 8.37, 24.93], [0.93, 6.02, 24.64], [2.72, 6.12, 22.67], [0.88, 7.78, 22.42], [0.81, 6.14, 19.62], [3.65, 5.75, 20.03], [0.26, 3.02, 31.2], [4.49, 4.62, 31.25], [0.2, 4.82, 29.17], [4.43, 6.42, 28.95], [4.51, 4.59, 27.05], [0.94, 4.19, 26.79], [4.47, 6.36, 24.87], [5.26, 4.0, 24.72], [0.98, 4.17, 22.91], [5.31, 5.82, 22.35], [5.36, 3.94, 20.67], [1.87, 3.99, 20.7]], "relaxed_positions_A": [[5.32, 2.9, 7.32], [3.9, 1.47, 7.15], [5.36, 4.93, 7.36], [5.28, 13.99, 7.69], [2.48, 0.19, 7.83], [3.72, 4.95, 8.76], [0.75, 4.89, 8.89], [2.25, 3.49, 8.96], [0.76, 6.98, 9.05], [0.73, 2.06, 9.27], [3.74, 2.06, 9.27], [2.27, 6.82, 10.5], [5.28, 6.84, 10.53], [3.78, 5.37, 10.78], [5.29, 1.88, 10.77], [5.34, 3.96, 11.04], [2.29, 3.91, 11.11], [3.76, 1.74, 12.23], [0.74, 1.71, 12.27], [2.28, 0.28, 12.53], [0.74, 3.79, 12.53], [0.74, 5.87, 12.79], [3.76, 5.84, 12.83], [2.28, 3.67, 13.96], [5.32, 3.63, 14.01], [3.77, 2.18, 14.23], [5.3, 5.72, 14.28], [5.34, 0.76, 14.55], [2.28, 0.74, 14.59], [3.75, 5.62, 15.73], [0.69, 5.56, 15.77], [2.24, 4.16, 15.98], [0.81, 0.62, 16.09], [0.69, 2.71, 16.31], [3.75, 2.68, 16.22], [2.43, 0.45, 17.48], [5.17, 0.47, 17.32], [3.8, 5.98, 17.92], [5.27, 2.51, 17.79], [5.33, 4.59, 18.0], [2.33, 4.54, 17.96], [3.5, 2.48, 18.83], [5.32, 9.93, 7.32], [3.9, 8.5, 7.15], [5.36, 11.96, 7.36], [5.28, 6.96, 7.69], [2.48, 7.22, 7.83], [3.72, 11.98, 8.76], [0.75, 11.92, 8.89], [2.25, 10.52, 8.96], [0.76, 14.01, 9.05], [0.73, 9.09, 9.27], [3.74, 9.09, 9.27], [2.27, 13.85, 10.5], [5.28, 13.87, 10.53], [3.78, 12.39, 10.78], [5.29, 8.91, 10.77], [5.34, 10.99, 11.04], [2.29, 10.94, 11.11], [3.76, 8.77, 12.23], [0.74, 8.74, 12.27], [2.28, 7.31, 12.53], [0.74, 10.82, 12.53], [0.74, 12.9, 12.79], [3.76, 12.87, 12.83], [2.27, 10.7, 13.99], [5.33, 10.65, 14.03], [3.76, 9.22, 14.24], [5.29, 12.74, 14.29], [5.33, 7.81, 14.59], [2.28, 7.76, 14.62], [3.76, 12.62, 15.76], [0.7, 12.59, 15.77], [2.24, 11.19, 16.04], [0.8, 7.64, 16.12], [0.69, 9.74, 16.38], [3.76, 9.75, 16.25], [2.32, 7.44, 17.59], [5.18, 7.48, 17.4], [3.84, 13.02, 18.0], [5.24, 9.53, 17.86], [5.35, 11.6, 18.04], [2.26, 11.67, 18.03], [3.4, 9.49, 18.81], [4.52, 1.06, 31.3], [2.7, 2.67, 31.35], [4.46, 2.87, 29.26], [2.65, 4.46, 29.05], [2.72, 2.63, 27.15], [5.2, 2.23, 26.89], [2.71, 4.41, 25.04], [3.45, 1.99, 24.69], [5.37, 2.11, 23.01], [3.59, 3.84, 22.66], [3.69, 1.81, 21.13], [0.57, 2.11, 19.35], [5.38, 9.1, 31.3], [3.57, 10.7, 31.35], [5.33, 10.9, 29.26], [3.51, 12.49, 29.05], [3.59, 10.66, 27.15], [0.02, 10.27, 26.89], [3.57, 12.42, 25.05], [4.32, 10.04, 24.67], [0.19, 10.17, 22.94], [4.53, 11.88, 22.65], [4.58, 9.97, 20.95], [0.69, 9.37, 19.37], [2.79, 13.11, 31.3], [0.98, 0.66, 31.35], [2.74, 0.86, 29.26], [0.92, 2.45, 29.05], [1.0, 0.62, 27.15], [3.47, 0.22, 26.89], [1.01, 2.38, 25.07], [1.71, 14.06, 24.65], [3.62, 0.04, 22.94], [1.64, 1.74, 22.37], [1.86, 0.03, 20.08], [4.61, 13.78, 19.91], [3.66, 7.09, 31.3], [1.84, 8.69, 31.35], [3.6, 8.89, 29.26], [1.78, 10.48, 29.05], [1.86, 8.65, 27.15], [4.34, 8.26, 26.89], [1.86, 10.41, 25.03], [2.58, 8.02, 24.66], [4.43, 8.15, 22.88], [2.53, 9.85, 22.32], [2.62, 7.88, 20.65], [5.13, 7.67, 20.34], [1.07, 11.1, 31.3], [5.3, 12.71, 31.35], [1.01, 12.91, 29.26], [5.24, 0.44, 29.05], [5.32, 12.67, 27.15], [1.75, 12.27, 26.89], [5.31, 0.36, 25.04], [0.04, 12.06, 24.72], [1.85, 12.21, 22.85], [0.06, 13.87, 22.09], [0.44, 11.79, 20.43], [3.03, 11.92, 20.62], [1.93, 5.08, 31.3], [0.11, 6.68, 31.35], [1.87, 6.88, 29.26], [0.06, 8.48, 29.05], [0.13, 6.64, 27.15], [2.61, 6.25, 26.89], [0.12, 8.41, 25.01], [0.88, 6.05, 24.69], [2.7, 6.14, 22.79], [0.86, 7.8, 22.42], [0.8, 6.14, 19.57], [3.68, 5.71, 20.04], [0.2, 3.07, 31.3], [4.43, 4.68, 31.35], [0.15, 4.88, 29.26], [4.38, 6.47, 29.05], [4.45, 4.64, 27.15], [0.88, 4.24, 26.89], [4.43, 6.4, 24.97], [5.21, 4.03, 24.78], [0.97, 4.14, 22.99], [5.29, 5.82, 22.39], [5.38, 3.91, 20.73], [1.88, 4.04, 20.74]], "largest_force_eV_per_A": 0.045}, "notes_on_the_results": {"warnings": ["The joined cell has rearranged, moving an atom of Li in LiPd by 1.4 Å, and another search could end elsewhere.", "The crystals have begun to react or mix, and the values include that. These atoms have lost at least half of their shortest bonds to their own crystal, and are bonded to the other: 2 Li of LiPd (from Li to C)."]}, "run_times": ["structure search with the learned potential PET-MAD and D3 (168 atoms): 459 s on 16 vCPUs (AMD EPYC).", "r²SCAN+rVV10 relaxation of a slab in our DFT code, 7 runs (84 to 168 atoms): 145 to 1,182 s each on 16 vCPUs (Intel Xeon).", "r²SCAN+rVV10 single point of a slab in our DFT code, 7 runs (84 to 168 atoms): 54 to 665 s each on 16 vCPUs (Intel Xeon)."]}